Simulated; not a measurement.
{"formula": "SrAg4Al9", "space_group": "I4/mcm", "property": "plasma frequency and Fermi velocity", "method": {"name": "r²SCAN", "program": "The DFT code and BoltzTraP2 26.3.1", "known_error": "In our tests on 28 metals, its plasma frequencies missed the measured ones by 13% in the median and were mostly too high, most of all in the magnets Fe and FeSn, at 1.7 and 2.6 times the measured."}, "notes": ["BoltzTraP2 interpolated the bands from 5566 irreducible k-points. The sums over the Fermi surface are at 300 K, without spin–orbit coupling. The plasma frequency is Drude's, unscreened. All electrons are taken to have one mean free path λ, which isn't calculated. Correlations that make electrons heavier are left out."], "values": {"plasma_frequency_eV": 4.39, "rms_fermi_velocity_1e5_m_per_s": 6.25, "resistivity_times_mean_free_path_1e-16_ohm_m2": 17.4, "lowest_plasma_frequency_eV": 3.94, "highest_plasma_frequency_eV": 5.17, "resistivity_times_mean_free_path_along_best_axis_1e-16_ohm_m2": 14.0, "resistivity_times_mean_free_path_along_worst_axis_1e-16_ohm_m2": 19.9}, "structure": {"cell": {"a": 8.888, "c": 13.098}, "sites": [["Sr", "4a", 0, 0, 0.25], ["Ag", "16l", 0.1748, 0.6748, 0.1245], ["Al", "4d", 0, 0.5, 0], ["Al", "16k", 0.0667, 0.2036, 0], ["Al", "16l", 0.1217, 0.6217, 0.3224]], "relaxed_in": "r²SCAN", "starting_structure": "a calculated one from the Alexandria database"}, "ground_state": {"method": "r²SCAN", "program": "dft", "energy_above_hull_meV_per_atom": 37, "magnetic_order": "none"}, "notes_on_the_results": {"notes": ["The plasma frequency is 3.94 eV in the ab plane and 5.17 along c, with a root mean square of 4.39. On their own k-mesh, these sums have 0.35 states per eV and atom at the Fermi level.", "The resistivity times λ is 19.9 × 10⁻¹⁶ Ω m² in the ab plane and 14.0 along c, with a harmonic mean of 17.4."]}, "run_times": {"this_property": ["r²SCAN single point with band energies, 18 runs (28 atoms, 5×5×5 k-mesh): from 14 s (bands at 22 k-points) to 5.5 min (bands at 1,113 k-points) on 16 vCPUs, summing to 28 min.", "BoltzTraP2, band interpolation and Boltzmann transport, 6 runs (28 atoms, 9 bands): from 2 s (22 irreducible k-points) to 31 s (1,992 irreducible k-points) on 4 vCPUs (AMD EPYC), summing to 56 s.", "BoltzTraP2, band interpolation and Boltzmann transport (28 atoms, 9 bands, 5,566 irreducible k-points): 2.4 min on 32 vCPUs (Intel Xeon).", "Together these used 8.9 vCPU-hours."]}}